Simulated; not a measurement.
{"material": "amorphous SiO₂/largely crystalline HfO₂ with an oxide layer of 50% Ge and 50% Y", "family": "dipole layers between amorphous silica and largely crystalline hafnia", "design": {"dopant": "Y", "codopant": "Ge", "share": 50}, "added_cations_1e14_per_cm2": {"Ge": 3.63, "Y": 3.63}, "method": "Learned potentials made this structure. NEP89 quenched the two films, and PET-MAD relaxed them, and then, with every mass set to 25 u, melted the middle of the stack at 5000 K, held it at 3200 K for 4.5 ps, cooled it to 1400 K in 9 ps and then to 100 K, and relaxed it. r²SCAN at 500 eV (PAW, Γ point, dipole correction) then relaxed it for up to 12 steps, towards 0.12 eV/Å. Atoms tagged 0 stayed where the potentials put them, and those tagged 2 moved as one body. The undoped stacks' and crystalline oxides' values were calculated beforehand in the DFT code, with the same PAW files. A threshold shift is the vacuum step of a blank, which is the same stack with a layer of HfO₂, less this stack's.", "check_against_measurements": "This method missed its check: for six elements, differences between mean shifts were 0.32 V off, where 0.25 was allowed and predicting no change gives 0.44. That supports a large change's direction, and not its size. The other quantities are unchecked. No measured shift was compared for Ge. Measured with Y alone, in other stacks: −0.14 V for 0.1 nm of its oxide, and −0.22 V for 0.7 nm (Zheng et al., IEEE Transactions on Electron Devices, 2022).", "limits": "There is no silicon channel, gate metal or fixed charge, and the layer was put at the interface by hand. The potentials have no explicit long-range electrostatics. PET-MAD's energies favour large dipoles more than r²SCAN's do, so it probably exaggerates differences between layers. The slab's free faces can set its gap. The melt's height is fixed by an assumed volume for each oxide, which the added thickness mostly repeats.", "note": "This is one small glass. Its step scatters from glass to glass by 0.6 to 1.2 V, depending on the layer, so only the mean of many is a prediction. A state's shares are as the DFT code divides it among the atoms, and another division would give other shares.", "zero_of_the_shifts": "The blank only adds HfO₂ to HfO₂, which should shift nothing, yet its vacuum step lies 0.26 ± 0.05 V from that of the stack with no layer, for an unknown cause. So the zero of these shifts is unsure by about that much, and those from the blank were mostly more negative than the measured ones. This layer's mean shift is negative from the blank and positive from the stack with no layer, so the calculation doesn't show which way it moves a threshold.", "threshold_shift_of_all_cells_V": {"mean": -0.162, "standard_error": 0.073, "cells": 127, "mean_from_the_stack_with_no_layer": 0.098}, "r2SCAN": {"vacuum_step_hafnia_less_silica_eV": -2.064, "slab_gap_eV": 3.596, "highest_filled_state_shares": {"O": 0.94, "Si": 0.05, "Hf": 0.0, "Y": 0.01, "Ge": 0.0}, "lowest_empty_state_shares": {"O": 0.46, "Si": 0.0, "Hf": 0.5, "Y": 0.01, "Ge": 0.03}, "threshold_shift_V": 0.493, "largest_force_left_eV_per_angstrom": 0.083, "dopants": {"Ge": {"effective_coordination_number": 4.03, "oxygen_bond_angstrom": 1.773, "share_of_its_oxygens_on_Si": 0.25, "share_of_its_oxygens_on_Hf": 0.5}, "Y": {"effective_coordination_number": 5.16, "oxygen_bond_angstrom": 2.258, "share_of_its_oxygens_on_Si": 0.47, "share_of_its_oxygens_on_Hf": 0.32}}, "Si_O_Si_bridges": 43, "oxygens_on_one_Si": 10, "O_O_bonds": 0}, "structure_from_the_learned_potentials": {"cell_angstrom": [10.5, 10.5, 29.0], "elements": "O Si Si O O Si Si O O Si O O O O O O Si Si O O O O O Si O O O O O Si O O Si Si Si O O O O O Si O Si O O Si O Si O O O O O O Si Si Si O Si O Si O O O O O Si Si Si O O O O O O O Hf O O Hf Hf O Hf O Hf O O Hf O O O Hf O O Hf O Hf O O Hf O O O O Hf O O O Hf Hf O O O Hf O Hf O Hf O O O Hf O Hf O Hf O O O Hf O O Hf O O Hf O Hf O O O Hf O O Y O Ge O O O O O O O O Y Y O Ge Ge Y Ge O O O O", "tags": "0111011010010010000011001111000001011000110100110100011000110100110110001221211212112121121222211112112222122112222121112112211212111221221121221111111111111111111111", "positions_angstrom": [[3.617, 1.126, 7.294], [0.273, 2.258, 11.582], [6.77, 0.494, 11.231], [7.821, 0.766, 10.035], [2.63, 7.328, 5.468], [6.599, 4.69, 10.846], [3.88, 1.136, 11.026], [6.095, 4.151, 5.705], [0.302, 7.37, 12.226], [1.507, 3.139, 6.091], [9.418, 0.23, 5.922], [2.198, 8.336, 10.016], [2.141, 4.634, 5.852], [0.182, 6.115, 5.914], [6.064, 3.297, 10.145], [10.441, 2.784, 5.758], [6.279, 2.517, 5.895], [1.749, 6.162, 6.244], [7.219, 9.412, 6.773], [8.988, 1.961, 7.845], [3.103, 10.347, 11.613], [9.591, 3.081, 12.446], [2.459, 2.173, 5.194], [8.832, 9.543, 6.874], [6.201, 4.274, 12.394], [4.622, 8.257, 11.02], [8.665, 7.33, 10.79], [2.686, 8.084, 12.723], [9.32, 8.074, 6.478], [2.61, 7.685, 8.563], [4.846, 8.746, 6.235], [6.202, 2.205, 7.494], [6.778, 5.261, 6.695], [9.282, 8.008, 12.103], [9.443, 6.507, 6.85], [10.267, 1.552, 10.169], [5.321, 0.644, 10.481], [1.699, 2.822, 7.686], [9.465, 6.393, 8.481], [7.808, 2.2, 5.443], [1.282, 7.823, 13.446], [5.868, 6.078, 10.482], [3.26, 8.761, 6.011], [0.092, 5.407, 10.641], [5.09, 1.649, 5.178], [9.194, 1.832, 6.22], [2.961, 1.647, 9.801], [3.125, 8.763, 11.312], [9.324, 9.931, 8.373], [8.134, 4.852, 10.439], [3.969, 6.852, 8.877], [2.619, 8.9, 7.489], [6.53, 4.688, 8.195], [0.793, 1.096, 12.643], [5.638, 2.77, 12.766], [3.077, 2.262, 8.322], [6.088, 8.315, 7.141], [6.265, 6.781, 6.65], [9.26, 5.981, 10.038], [1.475, 3.311, 11.608], [3.602, 1.123, 5.664], [4.218, 2.265, 12.179], [8.343, 5.433, 6.351], [1.749, 6.509, 7.851], [6.878, 9.716, 12.158], [9.603, 9.592, 11.88], [5.746, 3.326, 8.572], [9.149, 0.922, 9.132], [5.192, 7.366, 9.809], [5.972, 8.356, 8.774], [3.092, 10.142, 5.161], [4.138, 3.494, 8.422], [1.166, 3.837, 17.936], [0.292, 7.872, 21.816], [0.34, 9.623, 23.77], [1.353, 9.572, 20.184], [1.706, 9.621, 22.295], [3.538, 7.708, 18.217], [6.567, 0.876, 18.213], [6.955, 2.614, 22.314], [10.291, 7.949, 19.751], [5.544, 0.869, 21.825], [7.866, 2.52, 18.456], [5.89, 0.198, 15.613], [9.547, 4.365, 23.406], [9.336, 9.726, 19.856], [8.399, 9.619, 23.836], [0.081, 4.158, 19.74], [9.238, 4.112, 18.024], [8.066, 4.364, 22.027], [8.952, 5.998, 16.515], [6.955, 6.115, 22.314], [3.142, 9.619, 23.83], [8.401, 6.119, 23.836], [1.706, 2.62, 22.293], [6.0, 8.671, 17.833], [5.174, 7.919, 19.668], [4.147, 6.128, 20.003], [7.322, 2.535, 16.36], [6.958, 9.616, 22.309], [5.534, 8.161, 15.102], [4.181, 2.474, 19.682], [5.585, 2.615, 23.786], [5.54, 4.364, 21.827], [1.705, 6.121, 22.295], [2.821, 7.872, 22.011], [9.435, 5.914, 19.865], [8.07, 7.866, 22.022], [9.545, 7.867, 23.405], [5.206, 4.42, 19.698], [6.638, 6.322, 19.964], [5.541, 7.86, 21.827], [8.4, 2.614, 23.839], [9.547, 0.868, 23.404], [5.586, 6.113, 23.786], [2.457, 9.494, 18.349], [0.29, 4.37, 21.814], [5.397, 0.803, 19.819], [9.17, 0.957, 18.083], [6.651, 4.346, 18.304], [0.342, 2.62, 23.771], [2.788, 2.6, 18.23], [6.688, 2.578, 20.189], [4.288, 4.368, 23.408], [5.585, 9.617, 23.777], [2.537, 6.026, 18.412], [1.403, 6.068, 20.042], [2.824, 0.869, 22.009], [9.383, 2.57, 20.005], [4.288, 7.868, 23.408], [6.614, 9.562, 20.184], [4.05, 9.796, 19.646], [0.067, 0.868, 19.662], [2.82, 4.373, 22.012], [0.341, 6.119, 23.772], [7.952, 9.727, 18.161], [0.294, 0.874, 21.814], [4.29, 0.867, 23.406], [0.785, 8.368, 17.996], [1.501, 2.641, 20.156], [8.072, 0.867, 22.019], [8.049, 5.882, 18.432], [3.143, 2.62, 23.822], [3.143, 6.122, 23.827], [7.22, 9.273, 14.255], [10.161, 3.829, 15.164], [5.066, 9.199, 16.361], [1.002, 6.05, 16.983], [3.735, 4.476, 18.17], [4.203, 2.171, 16.831], [6.863, 1.767, 12.343], [3.492, 9.839, 16.667], [8.626, 7.814, 18.497], [8.646, 7.763, 13.571], [1.627, 0.879, 18.213], [10.127, 7.781, 16.043], [8.453, 2.666, 14.288], [5.731, 2.762, 14.392], [10.344, 4.729, 16.638], [5.694, 1.916, 15.989], [0.515, 4.897, 12.62], [10.245, 10.413, 13.284], [8.462, 9.219, 16.298], [0.662, 9.17, 14.233], [8.931, 0.565, 14.216], [1.118, 6.609, 14.453]]}, "structure_after_r2SCAN": {"cell_angstrom": [10.5, 10.5, 29.0], "elements": "O Si Si O O Si Si O O Si O O O O O O Si Si O O O O O Si O O O O O Si O O Si Si Si O O O O O Si O Si O O Si O Si O O O O O O Si Si Si O Si O Si O O O O O Si Si Si O O O O O O O Hf O O Hf Hf O Hf O Hf O O Hf O O O Hf O O Hf O Hf O O Hf O O O O Hf O O O Hf Hf O O O Hf O Hf O Hf O O O Hf O Hf O Hf O O O Hf O O Hf O O Hf O Hf O O O Hf O O Y O Ge O O O O O O O O Y Y O Ge Ge Y Ge O O O O", "tags": "0111011010010010000011001111000001011000110100110100011000110100110110001221211212112121121222211112112222122112222121112112211212111221221121221111111111111111111111", "positions_angstrom": [[3.617, 1.126, 7.294], [0.349, 2.132, 11.485], [6.77, 0.502, 11.136], [7.873, 0.913, 10.046], [2.63, 7.328, 5.468], [6.604, 4.656, 10.843], [3.876, 1.096, 10.945], [6.095, 4.151, 5.705], [0.39, 7.277, 12.12], [1.507, 3.139, 6.091], [9.418, 0.23, 5.922], [2.213, 8.33, 10.022], [2.141, 4.634, 5.852], [0.182, 6.115, 5.914], [6.064, 3.273, 10.142], [10.441, 2.784, 5.758], [6.279, 2.517, 5.895], [1.749, 6.162, 6.244], [7.219, 9.412, 6.773], [8.988, 1.961, 7.845], [3.17, 10.309, 11.608], [9.601, 2.913, 12.249], [2.459, 2.173, 5.194], [8.832, 9.543, 6.874], [6.228, 4.211, 12.398], [4.654, 8.22, 11.019], [8.68, 7.22, 10.756], [2.744, 8.038, 12.712], [9.32, 8.074, 6.478], [2.61, 7.685, 8.563], [4.846, 8.746, 6.235], [6.202, 2.205, 7.494], [6.778, 5.261, 6.695], [9.378, 7.912, 12.001], [9.443, 6.507, 6.85], [10.4, 1.428, 10.071], [5.328, 0.65, 10.387], [1.699, 2.822, 7.686], [9.465, 6.393, 8.481], [7.808, 2.2, 5.443], [1.338, 7.7, 13.38], [5.878, 6.047, 10.482], [3.26, 8.761, 6.011], [0.102, 5.284, 10.58], [5.09, 1.649, 5.178], [9.194, 1.832, 6.22], [2.915, 1.574, 9.755], [3.161, 8.729, 11.304], [9.324, 9.931, 8.373], [8.137, 4.776, 10.429], [3.969, 6.852, 8.877], [2.619, 8.9, 7.489], [6.53, 4.688, 8.195], [0.859, 0.984, 12.569], [5.526, 2.749, 12.724], [3.077, 2.262, 8.322], [6.088, 8.315, 7.141], [6.265, 6.781, 6.65], [9.274, 5.881, 10.0], [1.528, 3.203, 11.557], [3.602, 1.123, 5.664], [4.163, 2.288, 12.019], [8.343, 5.433, 6.351], [1.749, 6.509, 7.851], [6.942, 9.641, 11.907], [9.675, 9.487, 11.757], [5.746, 3.326, 8.572], [9.185, 0.917, 9.104], [5.209, 7.341, 9.796], [5.972, 8.356, 8.774], [3.092, 10.142, 5.161], [4.138, 3.494, 8.422], [1.034, 3.669, 17.55], [0.052, 7.602, 21.397], [0.101, 9.353, 23.352], [1.145, 9.298, 19.766], [1.467, 9.351, 21.877], [3.243, 7.447, 17.877], [6.364, 0.619, 17.823], [6.716, 2.344, 21.895], [10.095, 7.69, 19.31], [5.304, 0.599, 21.407], [7.685, 2.246, 18.075], [5.667, -0.04, 15.211], [9.307, 4.095, 22.987], [9.103, 9.435, 19.521], [8.159, 9.349, 23.417], [-0.136, 3.907, 19.332], [9.062, 3.836, 17.601], [7.827, 4.094, 21.608], [8.686, 5.726, 16.074], [6.715, 5.845, 21.895], [2.902, 9.349, 23.411], [8.161, 5.849, 23.417], [1.466, 2.35, 21.874], [5.745, 8.38, 17.423], [4.909, 7.666, 19.25], [3.91, 5.838, 19.608], [7.192, 2.223, 15.994], [6.719, 9.346, 21.891], [5.439, 7.906, 14.653], [3.944, 2.251, 19.39], [5.345, 2.345, 23.368], [5.3, 4.094, 21.409], [1.465, 5.851, 21.877], [2.582, 7.602, 21.593], [9.193, 5.629, 19.446], [7.83, 7.596, 21.604], [9.306, 7.597, 22.987], [5.018, 4.153, 19.282], [6.388, 6.065, 19.511], [5.301, 7.59, 21.408], [8.16, 2.344, 23.42], [9.308, 0.598, 22.986], [5.346, 5.843, 23.368], [2.231, 9.267, 17.856], [0.05, 4.1, 21.395], [5.14, 0.568, 19.395], [8.967, 0.656, 17.725], [6.472, 4.053, 17.899], [0.103, 2.35, 23.352], [2.584, 2.348, 17.908], [6.469, 2.314, 19.78], [4.049, 4.098, 22.989], [5.345, 9.347, 23.358], [2.354, 5.713, 18.068], [1.181, 5.803, 19.671], [2.584, 0.599, 21.591], [9.181, 2.307, 19.6], [4.049, 7.598, 22.989], [6.362, 9.3, 19.763], [3.812, 9.577, 19.181], [-0.142, 0.569, 19.253], [2.58, 4.103, 21.593], [0.102, 5.849, 23.353], [7.712, 9.46, 17.848], [0.055, 0.604, 21.395], [4.05, 0.597, 22.988], [0.47, 8.339, 17.549], [1.278, 2.378, 19.744], [7.832, 0.597, 21.6], [7.826, 5.621, 17.999], [2.903, 2.35, 23.404], [2.903, 5.852, 23.408], [7.126, 9.11, 13.965], [10.162, 3.734, 14.787], [4.877, 8.909, 15.897], [0.644, 5.95, 16.845], [3.584, 4.191, 17.752], [4.072, 1.74, 16.682], [6.749, 1.676, 12.397], [3.259, 9.442, 16.157], [8.436, 7.541, 18.07], [8.735, 7.665, 13.476], [1.422, 0.652, 17.805], [9.827, 7.6, 15.696], [8.431, 2.494, 14.015], [5.308, 2.723, 14.318], [10.156, 4.577, 16.297], [5.519, 1.644, 15.718], [0.551, 4.76, 12.555], [10.299, 10.294, 13.175], [8.188, 9.029, 15.979], [0.66, 9.031, 14.14], [8.951, 0.432, 14.055], [1.148, 6.444, 14.329]]}, "run_times": ["melt and quench of 2 cells with the learned potential PET-MAD, 64 runs (166 atoms): 2,985 to 5,822 s each on 4 vCPUs (AMD EPYC, Intel Xeon).", "r²SCAN relaxation, 128 runs (166 atoms): 103 to 894 s each on 16 vCPUs (AMD EPYC, Intel Xeon).", "HSE06 single point, 4 runs (166 atoms): 470 to 863 s each on 16 vCPUs (AMD EPYC, Intel Xeon)."]}